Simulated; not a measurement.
{"formula": "Mg17GaAl11", "space_group": "Cm", "property": "surface energy and work function", "of": {"face": "(1 1 0)", "terminations": ["half a plane of Mg, with 2 Mg at 1.51 Å and 2 Al at 1.74 Å beneath it as cut", "half a plane of Mg, with GaAl at 0.21 Å beneath it as cut"]}, "method": {"name": "r²SCAN on a slab", "program": "dft", "known_error": "In our r²SCAN tests, work functions were 0.2 eV too low on average and up to 0.7 (37 faces of 16 crystals), and five elements' mean surface energies within 21% of measurement; compounds' are untested."}, "notes": ["The surface stress is rough: in our test on one face of a metal, it went from 0.8 to 1.9 N/m with the mesh and the thickness.", "The cut leaves half of one plane on each side, and a face that ends in a whole plane can have very different values.", "The slab's two sides differ, so its energy and stress are their means, and any pair of numbers is in the order of the terminations.", "The slab is bare and stoichiometric. A learned potential (PET-OMat) chose its cut and starting positions, from which r²SCAN relaxed it, with its middle held. A reconstruction may have been missed, and no other thickness was tried."], "structure": {"cell": {"a": 10.451, "b": 14.769, "c": 9.056, "beta": 125.29}, "sites": [["Mg", "2a", 0, 0, 0], ["Mg", "2a", 0.0004, 0, 0.3446], ["Mg", "2a", 0.3174, 0, 0.0594], ["Mg", "2a", 0.3433, 0, 0.6863], ["Mg", "2a", 0.6037, 0, 0.6332], ["Mg", "4b", 0.0153, 0.3015, 0.6621], ["Mg", "4b", 0.0412, 0.3563, 0.3464], ["Mg", "4b", 0.1993, 0.1989, 0.0291], ["Mg", "4b", 0.3276, 0.327, 0.3456], ["Mg", "4b", 0.3423, 0.3421, 0.7424], ["Mg", "4b", 0.4453, 0.1572, 0.9481], ["Ga", "2a", 0.6307, 0, 0.1636], ["Al", "2a", 0.8127, 0, 0.5235], ["Al", "4b", 0.0927, 0.0927, 0.7114], ["Al", "4b", 0.1841, 0.1833, 0.531], ["Al", "4b", 0.2262, 0.4075, 0.9795], ["Al", "4b", 0.2764, 0.0907, 0.3443], ["Al", "4b", 0.4979, 0.3164, 0.1597]], "relaxed_in": "r²SCAN", "starting_structure": "a calculated one from the Materials Project", "slab": {"atoms": 58, "thickness_A": 14.8, "surface_cell": {"a": 9.05, "b": 9.06, "gamma": 109.5}}}, "values": {"mean_surface_energy_J_per_m2": 0.79, "work_function_eV": [3.63, 3.81], "mean_tensile_surface_stress_averaged_over_directions_N_per_m": 1.2, "outer_atoms_move_out_from_slab_middle_A": [{"Mg": -0.2}, {"Mg": -0.07}]}, "ground_state": {"method": "r²SCAN", "program": "dft", "energy_above_hull_meV_per_atom": 5, "magnetic_order": "none"}, "notes_on_the_results": {"notes": ["The cut breaks 20.7 Mg–Mg (3.02 to 3.52 Å), 16.8 Mg–Al (2.87 to 3.16 Å) and 5.2 Mg–Ga (2.84 to 3.15 Å) bonds per nm², for the two new faces together.", "Another cut of this face gives 0.7 J/m², as the mean of its two sides."]}, "run_times": {"this_property": ["The learned potential PET-OMat, first guess at the structure, which DFT may not use (29 atoms): 9 s on 4 vCPUs (Intel Xeon).", "The learned potential PET-OMat, screening and relaxations of candidate slabs, 3 runs (at most 112 atoms): from 52 s (1 face) to 3.0 min (12 faces) on 16 vCPUs, summing to 4.9 min.", "r²SCAN relaxation in a fixed cell, 6 runs (58 atoms, 16 k-points, cell with vacuum, 4 steps): 69 s to 2.4 min each on 16 vCPUs (Intel Xeon), summing to 11 min.", "r²SCAN single point, 9 runs: from 80 s (29 atoms, 324 k-points) to 2.8 min (58 atoms, 36 k-points, cell with vacuum) on 16 vCPUs (Intel Xeon), summing to 20 min.", "Together these used 9.5 vCPU-hours.", "These runs were for 6 cuts of its faces together."]}}